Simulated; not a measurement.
{"formula": "CsEr3Se5", "space_group": "Pnma", "property": "refractive index and optical absorption", "method": {"name": "r²SCAN+rVV10 by independent particles, moved to HSE06's gap, without excitons, local fields, phonons or spin–orbit coupling", "program": "our DFT code", "known_error": "We have no test with 4f electrons held in the core, and in our tests on 54 other crystals with direct gaps over 1.2 eV, it missed the refractive index measured below the gap by 3% on average."}, "notes": ["The 4f electrons of Er are held in the core, so every transition from or to them is missing, and the real crystal can absorb light below these onsets.", "The onsets share the error of HSE06's gap. In our tests on six semiconductors with 4f electrons in the core, HSE06's gap was narrower than the measured one, mostly an edge of absorption, by 0.35 eV on average and by up to 0.6.", "The remaining notes are on the crystal's structure and ground state.", "Er is calculated as trivalent, with its 4f electrons held in the core, so their moment and levels are left out. Its PAW file is pslibrary's, regenerated with an added f projector that was set by agreement with VASP.", "The gap in r²SCAN+rVV10 is typically 20 to 30% too narrow, by our tests."], "structure": {"cell": {"a": 22.037, "b": 4.072, "c": 12.056}, "sites": [["Cs", "4c", 0.0888, 0.25, 0.1399], ["Er", "4c", 0.1761, 0.25, 0.7971], ["Er", "4c", 0.1963, 0.25, 0.4528], ["Er", "4c", 0.446, 0.25, 0.1098], ["Se", "4c", 0.0488, 0.25, 0.7702], ["Se", "4c", 0.0682, 0.25, 0.4459], ["Se", "4c", 0.303, 0.25, 0.7985], ["Se", "4c", 0.3163, 0.25, 0.124], ["Se", "4c", 0.3228, 0.25, 0.4524]], "relaxed_in": "r²SCAN+rVV10", "starting_structure": "a calculated one from the Materials Project"}, "values": {"refractive_index_at_long_wavelengths": 2.39, "electronic_permittivity": 5.7, "refractive_index_at_589_nm": 2.57, "refractive_index_at_589_nm_by_polarisation": {"along a": 2.57, "along b": 2.61, "along c": 2.51}, "birefringence_at_long_wavelengths": 0.076, "birefringence_at_589_nm": 0.102, "abbe_number": null, "onset_of_direct_absorption_at_1_per_μm_eV": 2.86, "onset_above_band_gap_eV": 0.62, "onset_of_direct_absorption_at_10_per_μm_eV": 3.34, "direct_absorption_at_589_nm_per_μm": 0, "efficiency_of_an_ideal_solar_cell_0.5_μm_thick_by_direct_absorption_percent": 5.2}, "ground_state": {"method": "r²SCAN+rVV10", "program": "our DFT code", "energy_above_hull_meV_per_atom": 0, "magnetic_order_without_4f_moments": "none"}, "notes_on_the_results": {"notes": ["Every transition is moved up by 0.42 eV, which makes the least direct gap 2.24 eV, as in HSE06. That is also its band gap.", "The transition across r²SCAN+rVV10's least direct gap, at Γ, is forbidden or nearly so: its Kane energy 2|p|²/m is under 0.01 eV. The first transition at that point whose mean Kane energy is 1 eV or more lies 0.92 eV higher.", "Direct absorption that is under 1 per μm, but can still matter in a thick piece, begins at the least direct gap of 2.24 eV.", "Some polarisation reaches 1 per μm at 2.82 eV, and at 3.14 eV all of them do, a spread of 0.32 eV. By axis, it is first reached at 3.14 eV along a, 2.82 eV along b and 2.88 eV along c. In between, the strongest absorption falls back to 1.9 per μm, at 2.91 eV.", "Up to 9 eV, the mean ε₂, smoothed by 0.1 eV, has peaks of 6.7 at 3.8 eV and 7.7 at 6.6 eV.", "The mean index rises by 0.1720 from 656 to 486 nm, for an Abbe number of 9.1, which doesn't count, since the crystal absorbs at or near those wavelengths.", "Sunlight (AM1.5G) offers 9.9 mA/cm² above the band gap of 2.24 eV, of which a film 500 nm thick on a mirror, with no reflection at its front, absorbs 2.9. With only the radiative loss of a perfect absorber with that gap, a film's efficiency would be 5.2%."]}, "run_times": {"this_property": ["Our DFT code, HSE06 single point with band energies (36 atoms, 6 k-points, bands at 5 k-points): 9.7 min on 32 vCPUs (AMD EPYC).", "Our DFT code, r²SCAN+rVV10 single point with independent-particle optics (36 atoms, 16 k-points, 8-point k-mesh for the optics, 493 bands, k·p interpolation between the k-points): 2.4 min on 16 vCPUs (AMD EPYC).", "Our DFT code, r²SCAN+rVV10 single point with independent-particle optics (36 atoms, 16 k-points, 1 k-point for the optics, 127 empty bands): 67 s on 16 vCPUs (AMD EPYC).", "Together these used 6.1 vCPU-hours."]}}